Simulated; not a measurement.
{"formula": "TlErTe2", "space_group": "R-3m", "property": "phonon spectrum", "method": {"name": "harmonic phonons by finite displacements in r²SCAN+rVV10", "program": "Our DFT code for the forces and phonopy 4.13 for the interpolation, with our own scripts for the force constants and sums", "known_error": "In our tests of r²SCAN on insulators without moments, the highest optical frequency at Γ, without any longitudinal shift, was typically 1.3% from the measured one (91 crystals) and the entropy at 298 K 1.2% (62), with nine in ten within about 6 and 4%, but one soft polar mode was 30% too low."}, "notes": ["The force constants are from frozen waves at 4 distinct wavevectors, on a superlattice that is at least 8 Å across.", "The LO–TO splitting is from Born charges and ε∞ found by perturbation theory in our DFT code with r²SCAN.", "The optical frequencies at Γ are without the shift of the longitudinal modes.", "On a superlattice under 10 Å across the displacements may be off by 5% or more, since it has few of the long waves on which they rest.", "The sums over the modes are given whether or not the crystal survives to each temperature, and leave out anharmonicity and thermal expansion.", "The sums also lack the part of the 4f electrons that are held in the core.", "An instability between the calculated wavevectors could be missed, as could a weak one to a uniform strain.", "The Debye temperature is that of a Debye spectrum with the same mean frequency, and can lie far from the usual one, which rests on the sound waves.", "The dispersion's lines are in the reciprocal axes of the conventional cell, and run from Γ up to the wave that doubles the primitive cell. A point with * is interpolated, which is least sure for the lowest branches, and can make a real mode imaginary. At ζ = 0 the longitudinal modes have their shift for that direction. On a superlattice under 10 Å across, a low mode with * can be off by half or more, as one was in our test of HfVGe.", "Wavevectors q are in the reciprocal axes of the conventional cell.", "The vibrations are calculated without spin–orbit coupling, which can shift them with such heavy atoms.", "Our tests of these vibrations against measurement had no crystal with a partly filled 4f shell in the core.", "The remaining notes are on the crystal's structure and ground state.", "Er is calculated as trivalent, with its 4f electrons held in the core, so their moment and levels are left out. Its PAW file is pslibrary's, regenerated with an added f projector that was set by agreement with VASP.", "Without spin–orbit coupling, a narrow gap in r²SCAN+rVV10 of a compound of Sb, Te, Hg or Tl can be too wide as well as too narrow.", "With spin–orbit coupling a gap in r²SCAN+rVV10 is usually too narrow, so it needn't be nearer the real one than the gap without.", "The ground state's values with spin–orbit coupling are our DFT code's without it, plus the changes that VASP finds in r²SCAN, since our DFT code can't add it with our PAW files that hold 4f electrons in the core."], "caution": "The crystal's structure or ground state is in some doubt; see the notes after the results.", "values": {"has_imaginary_modes": false, "highest_frequency_cm-1": 161, "optical_frequencies_at_gamma_cm-1": [44, 44, 63, 98, 98, 107, 107, 122, 143], "highest_longitudinal_frequency_at_gamma_cm-1": 161, "frequencies_at_zone_boundary_cm-1": {"q = (0, 1/2, 1)": [32, 32, 40, 60, 60, 88, 97, 104, 107, 117, 121, 129], "q = (0, 0, 3/2)": [34, 34, 34, 34, 49, 62, 95, 95, 109, 109, 126, 160], "q = (1/2, 0, 1/2)": [37, 40, 49, 58, 58, 83, 92, 94, 109, 120, 121, 140]}, "dispersion_cm-1": {"(ζ, 0, 0)": {"ζ = 0": [0, 0, 0, 44, 46, 63, 98, 98, 107, 122, 143, 150], "ζ = 3/8*": [36, 40, 43, 56, 57, 81, 93, 100, 110, 117, 120, 141], "ζ = 3/4*": [27, 33, 43, 50, 59, 72, 93, 109, 110, 118, 129, 135], "ζ = 9/8*": [28, 34, 40, 43, 47, 63, 93, 99, 110, 117, 127, 152], "ζ = 3/2": [32, 32, 40, 60, 60, 88, 97, 104, 107, 117, 121, 129]}, "(ζ, ζ, 0)": {"ζ = 0": [0, 0, 0, 44, 46, 63, 98, 98, 107, 122, 143, 150], "ζ = 1/6*": [32, 39, 41, 55, 60, 70, 95, 95, 114, 116, 129, 140], "ζ = 1/4*": [37, 39, 40, 55, 71, 80, 95, 95, 115, 118, 125, 129], "ζ = 1/3*": [38, 41, 41, 53, 80, 81, 97, 97, 107, 118, 125, 125], "ζ = 1/2": [32, 32, 40, 60, 60, 88, 97, 104, 107, 117, 121, 129]}, "(0, 0, ζ)": {"ζ = 0": [0, 0, 0, 44, 44, 86, 98, 98, 107, 107, 122, 161], "ζ = 3/8*": [10, 10, 14, 43, 43, 83, 97, 97, 107, 107, 123, 161], "ζ = 3/4*": [19, 19, 28, 42, 42, 77, 97, 97, 108, 108, 124, 161], "ζ = 9/8*": [27, 27, 39, 39, 41, 69, 96, 96, 109, 109, 126, 161], "ζ = 3/2": [34, 34, 34, 34, 49, 62, 95, 95, 109, 109, 126, 160]}}, "density_of_states": {"bin_width_cm-1": 10, "percent_of_modes": [0, 0, 2, 14, 11, 9, 6, 3, 4, 14, 4, 16, 7, 5, 2, 0, 0]}, "mean_frequency_cm-1": 82, "mean_frequency_by_element_cm-1": {"Tl": 44, "Er": 92, "Te": 97}, "debye_temperature_of_the_mean_frequency_K": 158, "widest_gap_cm-1": 0, "zero_point_energy_meV_per_atom": 15.3, "vibrational_free_energy_meV_per_atom": {"50 K": 13, "100 K": 3, "200 K": -32, "298 K": -79, "600 K": -269, "1000 K": -580}, "vibrational_entropy_J_per_K_mol_atoms": {"50 K": 11.7, "100 K": 25.1, "200 K": 41.2, "298 K": 50.9, "600 K": 68.2, "1000 K": 80.9}, "isochoric_heat_capacity_J_per_K_mol_atoms": {"50 K": 15.9, "100 K": 21.9, "200 K": 24.1, "298 K": 24.6, "600 K": 24.8, "1000 K": 24.9}, "isochoric_specific_heat_at_298_K_J_per_g_K": 0.157, "mean_on_site_force_constant_N_per_m": {"Tl": 25, "Er": 96, "Te": 76}, "rms_displacement_along_one_axis_at_298_K_Å": {"Tl": 0.15, "Er": 0.1, "Te": 0.101}, "rms_displacement_along_one_axis_at_0_K_Å": {"Tl": 0.045, "Er": 0.037, "Te": 0.04}, "rms_displacement_by_axis_at_298_K_Å": {"Tl": {"c": 0.145, "perpendicular to c": 0.153}, "Er": {"c": 0.111, "perpendicular to c": 0.094}, "Te": {"c": 0.105, "perpendicular to c": 0.099}}}, "structure": {"cell": {"a": 4.369, "c": 24.278}, "sites": [["Tl", "3a", 0, 0, 0], ["Er", "3b", 0, 0, 0.5], ["Te", "6c", 0, 0, 0.2377]], "relaxed_in": "r²SCAN+rVV10", "starting_structure": "a calculated one from the Materials Project"}, "ground_state": {"method": "r²SCAN+rVV10", "program": "our DFT code", "energy_above_hull_meV_per_atom": 0, "magnetic_order_without_4f_moments": "none"}, "notes_on_the_results": {"notes": ["The zone's boundary is listed only where a wave doubles the cell. The softest mode there has 80% of its kinetic energy on Tl and 12% on Te, and moves the atoms mostly perpendicular to c. Tl moves furthest.", "The spectrum has no gap wider than 6 cm⁻¹.", "The remaining notes are on the crystal's structure and ground state.", "The ground state's band edges weren't searched for again with spin–orbit coupling, so its gap with that may be too wide."]}, "run_times": {"this_property": ["Our DFT code, r²SCAN+rVV10 single point, 7 runs (4 atoms, 400 k-points): 13 to 58 s each on 4 vCPUs (AMD EPYC), summing to 4.3 min.", "Our DFT code, r²SCAN+rVV10 single point, 12 runs (8 atoms, 200 k-points): 14 to 35 s each on 16 vCPUs (AMD EPYC), summing to 4.5 min.", "Our DFT code, r²SCAN DFPT permittivity and Born charges with their ground state (4 atoms, 108 k-points, 864-point k-mesh for the field's response in a reduced basis, 1,176-point k-mesh for the sum of the electric susceptibility): 4.0 min on 4 vCPUs (AMD EPYC).", "phonopy, phonon spectrum and thermal properties from given force constants (4 atoms): 2 s on 4 vCPUs (AMD EPYC).", "phonopy, phonon density of states from given force constants (4 atoms): 2 s on 4 vCPUs (AMD EPYC).", "phonopy, phonon dispersion from given force constants (4 atoms): 2 s on 4 vCPUs (AMD EPYC).", "Together these used 1.7 vCPU-hours."]}}